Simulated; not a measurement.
{"formula": "Zr3Ir2PdZnGa2", "space_group": "Amm2", "property": "Mössbauer parameters", "of": {"nucleus": "193Ir"}, "method": {"name": "r²SCAN", "program": "dft", "known_error": "These runs use's own PAW data, which differ from the ground state's."}, "notes": ["Spin–orbit coupling is left out, which can move the gradients at and beside Ir. In our tests it moved some heavy elements' by next to nothing, and Bi's in Bi₂Se₃ by over half."], "structure": {"cell": {"a": 3.369, "b": 12.574, "c": 7.282}, "sites": [["Zr", "2a", 0, 0, 0], ["Zr", "4d", 0, 0.1993, 0.3915], ["Ir", "4e", 0.5, 0.1682, 0.0927], ["Pd", "2a", 0, 0, 0.5979], ["Zn", "2b", 0.5, 0, 0.3237], ["Ga", "4e", 0.5, 0.1343, 0.7286]], "relaxed_in": "r²SCAN", "starting_structure": "a calculated one from the Open Quantum Materials Database"}, "values": {"sites": {"Ir": {"isomer_shift_mm_per_s": 1.63, "quadrupole_splitting_mm_per_s": 6.11, "Vzz_1e21_V_per_m2": 39.6, "asymmetry": 0.02, "Vzz_axis": "along a"}}}, "ground_state": {"method": "r²SCAN", "program": "dft", "energy_above_hull_meV_per_atom": 0, "magnetic_order": "none"}, "notes_on_the_results": {"notes": ["The parameters are for atoms at rest. Velocities are for the γ ray of 73 keV. The splitting has the sign of eQVzz, for the ground level's tabulated quadrupole moment Q of +751 mb (Stone, IAEA, INDC(NDS)-0833, 2021).", "By Löwdin's projections in the DFT code, Ir's d orbitals hold 8.04 electrons, and dxy + dx²−y² − (dxz + dyz)/2 − dz² is +0.04, with z along the axis of Vzz. These counts move charge from anions to cations, so they compare only between sites with like neighbours, and to about 0.03 electron. A positive imbalance makes Vzz more positive, but uneven p orbitals, which aren't counted, often outweigh it.", "The isomer shift is against Ir metal, from the density at the nucleus by a straight line that is fitted to the measured shifts of 7 sites. So few sites make the known error itself unsure, and five of them are complex ions, which we calculated in salts of our own choice."]}, "run_times": {"this_property": ["r²SCAN single point with electric field gradients (9 atoms, 2,880 k-points): 4.4 min on 4 vCPUs (Intel Xeon).", "r²SCAN single point with electric field gradients on a coarser k-mesh as a check (9 atoms, 1,200 k-points): 94 s on 4 vCPUs (Intel Xeon).", "r²SCAN single point (9 atoms, 600 k-points): 78 s on 4 vCPUs (AMD EPYC).", "Together these used 29 vCPU-minutes."]}}